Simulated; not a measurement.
{"formula": "CuTi5S10", "space_group": "P-1", "property": "relaxed structure and formation energy", "method": {"name": "r²SCAN", "program": "dft", "known_error": "On compounds other than oxides and halides in our tests, it missed measured formation enthalpies by 0.06 eV per atom and volumes by 1.6% on average. Its competing phases and elements may have used any of our builds. Put on one zero, their energies agreed within 0.13 meV per atom in nine of ten, but about one magnetic run in fifty ended in another state."}, "notes": ["A learned potential took the relaxation's first steps, and DFT finished it. No distortion of lower symmetry was looked for, except any that an order of spins or orbitals brings, so the crystal may be unstable against one.", "The hull is built from a list of measured and predicted phases of these elements, in the same method. Most of those were relaxed by a learned potential and then loosely by DFT, which in a few left the potential's cell as it was.", "In our tests the cohesive energies of 22 transition metals missed by 0.4 eV per atom on average, and a compound carries its elements' errors in proportion.", "The states at the Fermi level are averaged over about 0.1 eV.", "A label such as Ti1 counts that element's sites, in the structure's order.", "The formation energy is relative to fcc Cu, ω-Ti (lower in r²SCAN than its usual form) and orthorhombic S₈.", "Our list of phases has no other structure of this formula, so none was compared.", "The relaxed crystal is itself among the listed phases, one from the Materials Project."], "values": {"formation_energy_eV_per_atom": -1.422, "energy_above_hull_meV_per_atom": 18, "cohesive_energy_eV_per_atom": 4.98, "band_gap_eV": 0.0, "states_at_fermi_level_per_eV_per_atom": 0.37, "unenhanced_sommerfeld_coefficient_mJ_per_K2_per_mol_of_atoms": 0.87, "density_g_per_cm3": 3.51, "volume_Å3_per_atom": 18.45, "magnetic_order": "none", "dimensions_of_bonding": 3, "is_polar": false, "nearest_neighbours_Å": {"Ti–S": 2.38, "Cu–S": 2.46}, "neighbours": {"Cu": "6 S (2 at 2.46, 2 at 2.47 and 2 at 2.48 Å) and 2 Ti at 2.99 Å [CuS₆ octahedron, angles 87 to 93°]", "Ti1 and Ti3": "6 S at 2.41 to 2.45 Å [TiS₆ octahedron]", "Ti2": "6 S at 2.38 to 2.48 Å and 1 Cu at 2.99 Å [TiS₆ octahedron]", "S1, S3 and S4": "3 Ti at 2.42 to 2.48 Å and 1 Cu at 2.46 to 2.48 Å", "S2 and S5": "3 Ti at 2.38 to 2.43 Å"}, "shortest_distances_of_other_pairs_Å": {"Ti–Ti": 3.37}, "lowest_mixture_of_other_formulas": [{"formula": "CuTi4S8", "space_group": "F-43m", "share_of_atoms": 0.812, "formation_energy_eV_per_atom": -1.427, "structure_is_by_analogy": true}, {"formula": "TiS2", "space_group": "P-3m1", "share_of_atoms": 0.188, "formation_energy_eV_per_atom": -1.498, "structure_is_from": "the Materials Project"}], "energy_above_that_mixture_meV_per_atom": 18}, "structure": {"cell": {"a": 5.919, "b": 6.772, "c": 8.305, "alpha": 107.2, "beta": 110.76, "gamma": 90.09}, "sites": [["Cu", "1a", 0, 0, 0], ["Ti", "1e", 0.5, 0.5, 0], ["Ti", "2i", 0.0979, 0.6952, 0.2068], ["Ti", "2i", 0.306, 0.1008, 0.601], ["S", "2i", 0.0152, 0.9549, 0.6967], ["S", "2i", 0.1888, 0.4457, 0.7026], ["S", "2i", 0.2145, 0.3517, 0.0967], ["S", "2i", 0.3816, 0.8445, 0.102], ["S", "2i", 0.4155, 0.7546, 0.4989]], "relaxed_in": "r²SCAN", "before_relaxation": {"source": "a calculated one from the Materials Project", "space_group": "P-1", "cell": {"a": 5.917, "b": 6.766, "c": 8.305, "alpha": 107.18, "beta": 110.81, "gamma": 90.05}, "sites": [["Cu", "1a", 0, 0, 0], ["Ti", "1e", 0.5, 0.5, 0], ["Ti", "2i", 0.098, 0.6963, 0.2061], ["Ti", "2i", 0.3059, 0.1009, 0.601], ["S", "2i", 0.0155, 0.954, 0.6968], ["S", "2i", 0.1882, 0.4456, 0.7026], ["S", "2i", 0.215, 0.352, 0.0973], ["S", "2i", 0.3819, 0.8452, 0.1017], ["S", "2i", 0.4154, 0.7543, 0.4986]]}}, "notes_on_the_results": {"notes": ["Through its 6 S, Cu shares faces with 2 Ti, and corners with 12 Ti. Through its 6 S, Ti1 shares edges with 6 Ti, and corners with 4 Cu. Through its 6 S, Ti2 shares a face with 1 Cu, edges with 6 Ti, and a corner with 1 Cu. Through its 6 S, Ti3 shares edges with 6 Ti, and corners with 3 Cu.", "No lower state came from starting with parallel spins."]}, "run_times": {"relaxation_and_ground_state": ["The learned potential PET-MAD, first guess at the structure, which DFT may not use (16 atoms): 10 s on 4 vCPUs (AMD EPYC).", "r²SCAN single point, 5 runs (16 atoms): from 8 s (120 k-points, light settings) to 48 s (784 k-points) on 16 vCPUs (AMD EPYC), summing to 96 s.", "r²SCAN relaxation (16 atoms, 128 k-points, 5 steps): 20 s on 16 vCPUs (AMD EPYC).", "r²SCAN single point with band energies (16 atoms, 180 k-points, bands at 388 k-points): 29 s on 16 vCPUs (AMD EPYC).", "Together these used 39 vCPU-minutes."]}}